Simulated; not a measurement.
{"formula": "YSc2Au4Si4", "space_group": "Immm", "property": "electric field gradients and quadrupole couplings", "method": {"name": "r²SCAN", "program": "dft", "known_error": "These runs use's own PAW data, which differ from the ground state's."}, "notes": ["The gradients are for atoms at rest. Vzz is the tensor's principal value of largest size. A coupling is the size of eQVzz/h, for the isotope's tabulated quadrupole moment Q (Stone, IAEA, INDC(NDS)-0833, 2021). A site's number counts its element's sites in the structure's order.", "Spin–orbit coupling is left out, which can move the gradients at and beside Au. In our tests it moved some heavy elements' by next to nothing, and Bi's in Bi₂Se₃ by over half."], "caution": "Some of these results are doubtful; see the notes after them.", "values": {"sites": {"Y": {"Vzz_1e21_V_per_m2": 2.2, "asymmetry": 0.76}, "Sc": {"Vzz_1e21_V_per_m2": 0.86, "asymmetry": 0.72, "isotope": "45Sc", "quadrupole_coupling_size_MHz": 4.59, "highest_NQR_line_MHz": 0.929}, "Au": {"Vzz_1e21_V_per_m2": -7.53, "asymmetry": 0.56, "Vzz_axis": "at 37° to its shortest bond (to Si)", "isotope": "197Au", "quadrupole_coupling_size_MHz": 99.5, "highest_NQR_line_MHz": 52.3}, "Si1": {"Vzz_1e21_V_per_m2": -1.4, "asymmetry": 0.42}, "Si2": {"Vzz_1e21_V_per_m2": -2.67, "asymmetry": 0.96}}}, "structure": {"cell": {"a": 4.109, "b": 6.907, "c": 13.818}, "sites": [["Y", "2a", 0, 0, 0], ["Sc", "4j", 0.5, 0, 0.3787], ["Au", "8l", 0, 0.2964, 0.3341], ["Si", "4h", 0, 0.172, 0.5], ["Si", "4i", 0, 0, 0.221]], "relaxed_in": "r²SCAN", "starting_structure": "a calculated one from the Open Quantum Materials Database"}, "ground_state": {"method": "r²SCAN", "program": "dft", "energy_above_hull_meV_per_atom": 18, "magnetic_order": "none"}, "notes_on_the_results": {"notes": ["By Löwdin's projections in the DFT code, Au's d orbitals hold 9.56 electrons, and dxy + dx²−y² − (dxz + dyz)/2 − dz² is +0.03, with z along the axis of Vzz. These counts move charge from anions to cations, so they compare only between sites with like neighbours, and to about 0.03 electron. A positive imbalance makes Vzz more positive, but uneven p orbitals, which aren't counted, often outweigh it.", "The gradient at Au is less sure than the known error says. Those of linear gold(I) were 11 to 38% too small, and those of square-planar gold(III) up to 1.9 mm/s off, most of all where the measured one is near zero.", "At Y, Sc, Si1 and Si2, a coarser mesh of k-points may change the gradient by up to a quarter, or by 0.04 × 10²¹ V/m² where it is small.", "Where the asymmetry is near 1, Vzz's sign and axis say little."]}, "run_times": {"this_property": ["r²SCAN single point with electric field gradients (11 atoms, 1,024 k-points): 1.7 min on 4 vCPUs (Intel Xeon).", "r²SCAN single point with electric field gradients on a coarser k-mesh as a check (11 atoms, 432 k-points): 27 s on 4 vCPUs (Intel Xeon).", "r²SCAN single point (11 atoms, 432 k-points): 42 s on 4 vCPUs (AMD EPYC).", "Together these used 11 vCPU-minutes."]}}